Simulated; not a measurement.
{"material": "ErPt₃ on Si(110)", "family": "metallic compounds on silicon and germanium", "design": {"semiconductor": "Si", "face": "(110)", "contact": "ErPt3"}, "name": "ErPt₃ on Si(110)", "semiconductor": "Si", "semiconductor_face": "(110)", "contact": "ErPt3", "contact_structure": "relaxed from COD 1524324", "contact_space_group": "Pm-3m", "spin": "none, so any magnetic order is left out", "terminating_element": null, "segregated_element": null, "method": "Periodic cells of alternating semiconductor and contact, each with two interfaces and its own orientation of the contact, which takes the strain. The learned potential PET-MAD chose each cell's endings and arrangement. Our DFT code then relaxed all but the semiconductor's middle in r²SCAN (PAW, 480 eV). That build's own runs of the bulk crystals set its energies and levels against tables of the crystals' lattices, energies of formation and HSE06 band edges. A barrier joins r²SCAN's Fermi level to the bulk's HSE06 band edges through the electrostatic potential in that middle, with spin–orbit coupling in the valence edge. It and the interface energy are means of the cell's two interfaces. The interface energy is against the bulk semiconductor and the strained contact, whose strain energy is the learned potential's, at the chemical potentials given, which are in the middle of any range that is left free, and against the pure element for any added atoms. That with no reservoir has each cell at the potentials that favour it least, of those that the two crystals allow. A relaxation has settled once its forces are under 0.12 eV/Å and the next step promises under 0.03 eV, or once they are under 0.35 eV/Å and two steps have gained under 0.03 eV.", "check_against_measurements": {"summary": "This method failed its comparison with measurements on such contacts. Against published barriers of 12 compound contacts on Si and Ge, half of them sputtered nitrides and most with one reading, it was 0.30 eV off (root mean square). The difference between two contacts was 0.36 eV off, which is worse than the 0.26 eV of predicting none, and had the right sign in only 7 of 18 pairs that differ by 0.2 eV or more. Three of the nitrides, including the worst miss, had an amorphous layer at the interface, which the calculation lacks, but it fails without them too. SiGe and interface energies are unchecked. So these values are this method's, and aren't known to be a real contact's.", "properties": {}}, "notes": ["the 4f electrons of Er are held in the core, as for a trivalent atom", "every interface is clean and at 0 K; the search lets the outer 3 to 4 Å of each crystal mix, which for a reactive metal can take up most or all of the contact, as that may be only 11 Å thick", "the search is short and can miss the lowest arrangement, and the barriers have no image lowering or band bending", "the k-mesh is shifted to leave out the zone's centre, so states at a band's very edge aren't sampled; a negative barrier means that the Fermi level lies in the band, and its size is rough", "VASP supplied the band edges' small steps from the k-mesh to the true extrema, and the spin–orbit shift", "the learned potential was given Y in place of Er"], "caution": "Some of these results are doubtful; see the notes after them.", "electron_barrier_eV": 0.63, "hole_barrier_eV": 0.49, "hse06_band_gap_eV": 1.12, "interface_energy_J_per_m2": -0.51, "interface_energy_with_no_reservoir_J_per_m2": 0.06, "values_are": "means over the cells", "cells_without_a_result": 0, "barrier_standard_error_eV": 0.14, "barrier_standard_error_is": "from the 0.14 eV by which such a contact's cells usually scatter", "chemical_potentials_against_the_elements_eV": {"Si": 0.0, "Er": -2.23, "Pt": -0.74}, "cells": [{"contact_face": "(100)", "contact_strains_percent": [5.8, -0.3], "area_angstrom2": 104.6, "formula": "Er18Pt64Si130", "electron_barrier_eV": 0.63, "hole_barrier_eV": 0.49, "interface_energy_J_per_m2": -0.51, "k_mesh": [4, 2, 1], "largest_force_eV_per_angstrom": 0.11, "relaxation_settled": true, "thickest_mixed_layer_angstrom": 2.2, "contact_atoms": 82, "contact_atoms_over_3.6_angstrom_from_the_semiconductors": 36, "structure_from_the_learned_potential": {"lattice_angstrom": [[-7.693, 5.44, 0.0], [-3.846, -10.879, 0.0], [0.907, 1.667, 38.228]], "species": ["Pt", "Pt", "Pt", "Pt", "Pt", "Pt", "Er", "Er", "Er", "Er", "Er", "Er", "Si", "Si", "Si", "Si", "Si", "Si", "Pt", "Pt", "Pt", "Pt", "Pt", "Pt", "Pt", "Pt", "Pt", "Pt", "Si", "Si", "Si", "Pt", "Pt", "Si", "Si", "Si", "Si", "Si", "Si", "Si", "Si", "Si", "Si", "Si", "Si", "Si", "Si", "Si", "Si", "Si", "Si", "Si", "Si", "Si", "Si", "Si", "Si", "Si", "Si", "Si", "Si", "Si", "Si", "Si", "Si", "Si", "Si", "Si", "Si", "Si", "Si", "Si", "Si", "Si", "Si", "Si", "Si", "Si", "Si", "Si", "Si", "Si", "Si", "Si", "Si", "Si", "Si", "Si", "Si", "Si", "Si", "Si", "Si", "Si", "Si", "Si", "Si", "Si", "Si", "Si", "Si", "Si", "Si", "Si", "Si", "Si", "Si", "Si", "Si", "Si", "Si", "Si", "Si", "Si", "Si", "Si", "Si", "Si", "Si", "Si", "Si", "Si", "Si", "Si", "Si", "Si", "Si", "Si", "Si", "Si", "Si", "Si", "Si", "Si", "Si", "Si", "Si", "Si", "Si", "Si", "Si", "Si", "Si", "Pt", "Si", "Si", "Pt", "Si", "Si", "Si", "Pt", "Pt", "Pt", "Pt", "Pt", "Pt", "Pt", "Pt", "Si", "Si", "Si", "Si", "Si", "Si", "Er", "Er", "Er", "Er", "Er", "Er", "Pt", "Pt", "Pt", "Pt", "Pt", "Pt", "Pt", "Pt", "Pt", "Pt", "Pt", "Pt", "Pt", "Pt", "Pt", "Pt", "Pt", "Pt", "Pt", "Pt", "Pt", "Pt", "Pt", "Pt", "Er", "Er", "Er", "Er", "Er", "Er", "Pt", "Pt", "Pt", "Pt", "Pt", "Pt", "Pt", "Pt", "Pt", "Pt", "Pt", "Pt"], "cartesian_positions_angstrom": [[-8.325, -2.209, -15.445], [-6.352, -5.831, -15.229], [-6.394, 3.218, -15.25], [-4.503, -0.342, -15.24], [-4.418, -9.458, -15.177], [-2.42, -3.909, -15.031], [-1.636, -1.182, -14.911], [-5.486, -3.041, -14.828], [-7.354, 0.477, -14.838], [-3.47, -6.757, -14.775], [-9.246, -4.938, -14.78], [-3.415, 2.349, -14.715], [-8.388, -2.278, -13.222], [-6.954, 3.258, -13.077], [-5.965, -5.717, -12.987], [-4.847, -0.159, -12.99], [-4.44, -9.789, -12.904], [-1.766, -3.344, -12.75], [-3.851, -4.509, -12.785], [-2.913, 0.698, -12.014], [-5.213, 2.181, -12.008], [-6.509, -1.481, -12.002], [-9.117, -0.406, -12.025], [-7.693, -4.267, -12.073], [-10.301, -3.066, -11.927], [-9.841, -5.849, -11.856], [-0.943, -1.142, -11.821], [-5.5, -7.826, -11.744], [-5.448, -3.478, -11.409], [-3.696, -6.418, -11.354], [-7.635, -6.842, -11.344], [-3.6, -1.942, -11.266], [-7.878, 1.765, -10.91], [-7.404, -0.374, -10.039], [-2.296, -3.438, -9.816], [-5.706, -9.461, -9.76], [-5.68, 1.361, -9.75], [-7.735, 5.342, -9.726], [-3.78, -0.102, -9.687], [-9.682, -4.094, -9.741], [-7.77, -5.491, -9.42], [-3.706, -5.321, -9.343], [-5.781, -4.277, -9.292], [-7.712, -1.335, -7.84], [-5.781, 2.652, -7.736], [-5.741, -8.158, -7.753], [-9.594, -2.757, -7.761], [-7.657, 4.085, -7.724], [-3.845, -1.292, -7.643], [-1.923, -2.613, -7.658], [-5.774, -2.652, -7.636], [-3.783, -6.832, -7.599], [-7.716, -6.894, -7.579], [-5.775, -4.068, -5.753], [-5.798, 1.351, -5.776], [-1.921, -4.066, -5.797], [-5.745, -9.508, -5.799], [-9.59, -4.074, -5.79], [-3.848, 0.047, -5.738], [-7.687, -5.445, -5.742], [0.027, 0.002, -5.788], [-3.843, -5.424, -5.734], [-7.714, -0.019, -5.832], [-3.846, -1.36, -3.846], [-7.693, -6.8, -3.846], [-7.693, 4.08, -3.846], [-3.846, -6.8, -3.846], [-7.693, -1.36, -3.846], [-5.77, -8.159, -3.846], [-5.77, -2.72, -3.846], [-9.616, -2.72, -3.846], [-1.923, -2.72, -3.846], [-5.77, 2.72, -3.846], [-5.77, -9.519, -1.923], [-5.77, -4.08, -1.923], [-9.616, -4.08, -1.923], [-1.923, -4.08, -1.923], [-5.77, 1.36, -1.923], [-3.846, -5.44, -1.923], [-3.846, 0.0, -1.923], [-7.693, 0.0, -1.923], [0.0, 0.0, -1.923], [-7.693, -5.44, -1.923], [-3.846, -6.8, 0.0], [-3.846, -1.36, 0.0], [-7.693, -1.36, 0.0], [-7.693, 4.08, 0.0], [-7.693, -6.8, 0.0], [-1.923, -2.72, 0.0], [-5.77, -8.159, 0.0], [-5.77, 2.72, 0.0], [-9.616, -2.72, 0.0], [-5.77, -2.72, 0.0], [-1.923, -4.08, 1.923], [-5.77, -9.519, 1.923], [-5.77, 1.36, 1.923], [-9.616, -4.08, 1.923], [-5.77, -4.08, 1.923], [0.0, 0.0, 1.923], [-3.846, -5.44, 1.923], [-7.693, -5.44, 1.923], [-7.693, 0.0, 1.923], [-3.846, 0.0, 1.923], [-7.693, 4.08, 3.846], [-3.846, -6.8, 3.846], [-7.693, -6.8, 3.846], [-7.693, -1.36, 3.846], [-3.846, -1.36, 3.846], [-9.616, -2.72, 3.846], [-1.923, -2.72, 3.846], [-5.77, -2.72, 3.846], [-5.77, 2.72, 3.846], [-5.77, -8.159, 3.846], [-9.63, -4.066, 5.769], [-1.93, -4.079, 5.807], [-5.78, -4.086, 5.76], [-5.76, 1.344, 5.775], [-5.759, -9.523, 5.757], [-7.695, 0.006, 5.802], [-0.003, -0.015, 5.763], [-3.833, -0.005, 5.757], [-7.709, -5.436, 5.756], [-3.856, -5.432, 5.787], [-7.685, 3.995, 7.633], [-7.7, -6.836, 7.64], [-9.642, -2.652, 7.663], [-5.754, -8.143, 7.66], [-3.852, -1.379, 7.658], [-5.776, -2.712, 7.658], [-5.771, 2.66, 7.724], [-7.692, -1.334, 7.751], [-3.876, -6.742, 7.754], [-1.95, -2.759, 7.782], [-1.86, 1.291, 9.5], [-7.656, -5.404, 9.49], [-9.609, -4.084, 9.503], [-7.64, 5.354, 9.518], [-3.818, 0.0, 9.54], [-5.832, -3.898, 9.693], [-5.685, 1.434, 9.763], [-3.989, -5.5, 9.816], [-7.15, -0.463, 9.907], [-2.198, -3.894, 9.906], [-7.946, 1.492, 11.238], [-9.089, -2.691, 11.354], [-7.568, -6.754, 11.412], [-6.649, -2.288, 11.406], [-7.538, 3.984, 11.453], [-5.403, -8.806, 11.681], [-3.923, -1.08, 11.609], [-3.924, -3.427, 11.644], [-2.381, -5.964, 11.766], [-5.44, 2.649, 11.875], [-5.274, -6.375, 11.938], [-10.816, -4.351, 12.224], [-7.872, -4.561, 12.405], [-1.778, -0.289, 12.519], [-5.703, 0.007, 12.72], [-1.844, -2.728, 12.749], [-7.973, -0.623, 12.88], [-3.526, -7.596, 13.09], [-3.68, 1.317, 13.1], [-9.467, -6.173, 13.18], [-5.665, -4.072, 13.176], [-6.413, -6.821, 14.9], [-6.413, 2.162, 14.881], [-4.447, -1.431, 14.907], [-2.662, -5.047, 14.867], [-8.399, -3.296, 15.009], [-0.592, 0.447, 15.028], [-1.618, -2.373, 15.063], [-7.47, -0.545, 15.139], [-3.535, -7.731, 15.348], [-3.5, 1.349, 15.371], [-9.334, -6.027, 15.436], [-5.479, -4.103, 15.42], [-7.406, -5.06, 17.148], [-5.444, -8.644, 17.15], [-7.492, 3.978, 17.088], [-5.513, 0.374, 17.049], [-3.468, -3.231, 17.084], [-9.282, -1.381, 17.1], [-4.504, -5.94, 17.174], [-10.278, -4.132, 17.196], [-4.494, 3.077, 17.208], [-2.546, -0.555, 17.084], [-8.378, 1.299, 17.041], [-6.476, -2.265, 17.136], [-5.461, -4.141, 19.152], [-3.537, -7.763, 19.165], [-9.33, -5.975, 19.168], [-3.547, 1.284, 19.148], [-1.628, -2.318, 19.148], [-7.404, -0.506, 19.171], [-6.422, -6.851, 19.189], [-0.679, 0.388, 19.176], [-6.471, 2.194, 19.141], [-4.478, -1.436, 19.126], [-2.58, -5.023, 19.157], [-8.342, -3.238, 19.175], [-7.381, -5.067, 21.261], [-5.489, -8.64, 21.22], [-7.429, 4.011, 21.215], [-5.444, 0.397, 21.142], [-3.468, -3.204, 21.281], [-9.394, -1.433, 21.172], [-4.475, -5.968, 21.199], [-10.266, -4.154, 21.168], [-4.507, 3.114, 21.156], [-2.583, -0.526, 21.211], [-8.434, 1.376, 21.202], [-6.366, -2.383, 21.136]]}, "structure_relaxed_in_r2scan": {"lattice_angstrom": [[-7.693, 5.44, 0.0], [-3.846, -10.879, 0.0], [0.9, 1.636, 38.028]], "species": ["Pt", "Pt", "Pt", "Pt", "Pt", "Pt", "Er", "Er", "Er", "Er", "Er", "Er", "Si", "Si", "Si", "Si", "Si", "Si", "Pt", "Pt", "Pt", "Pt", "Pt", "Pt", "Pt", "Pt", "Pt", "Pt", "Si", "Si", "Si", "Pt", "Pt", "Si", "Si", "Si", "Si", "Si", "Si", "Si", "Si", "Si", "Si", "Si", "Si", "Si", "Si", "Si", "Si", "Si", "Si", "Si", "Si", "Si", "Si", "Si", "Si", "Si", "Si", "Si", "Si", "Si", "Si", "Si", "Si", "Si", "Si", "Si", "Si", "Si", "Si", "Si", "Si", "Si", "Si", "Si", "Si", "Si", "Si", "Si", "Si", "Si", "Si", "Si", "Si", "Si", "Si", "Si", "Si", "Si", "Si", "Si", "Si", "Si", "Si", "Si", "Si", "Si", "Si", "Si", "Si", "Si", "Si", "Si", "Si", "Si", "Si", "Si", "Si", "Si", "Si", "Si", "Si", "Si", "Si", "Si", "Si", "Si", "Si", "Si", "Si", "Si", "Si", "Si", "Si", "Si", "Si", "Si", "Si", "Si", "Si", "Si", "Si", "Si", "Si", "Si", "Si", "Si", "Si", "Si", "Si", "Si", "Si", "Pt", "Si", "Si", "Pt", "Si", "Si", "Si", "Pt", "Pt", "Pt", "Pt", "Pt", "Pt", "Pt", "Pt", "Si", "Si", "Si", "Si", "Si", "Si", "Er", "Er", "Er", "Er", "Er", "Er", "Pt", "Pt", "Pt", "Pt", "Pt", "Pt", "Pt", "Pt", "Pt", "Pt", "Pt", "Pt", "Pt", "Pt", "Pt", "Pt", "Pt", "Pt", "Pt", "Pt", "Pt", "Pt", "Pt", "Pt", "Er", "Er", "Er", "Er", "Er", "Er", "Pt", "Pt", "Pt", "Pt", "Pt", "Pt", "Pt", "Pt", "Pt", "Pt", "Pt", "Pt"], "cartesian_positions_angstrom": [[-8.328, -2.218, -15.384], [-6.377, -5.855, -15.178], [-6.409, 3.223, -15.186], [-4.501, -0.357, -15.136], [-4.422, -9.46, -15.07], [-2.416, -3.928, -14.977], [-1.627, -1.196, -14.894], [-5.472, -3.073, -14.826], [-7.354, 0.493, -14.869], [-3.488, -6.732, -14.821], [-9.244, -4.972, -14.769], [-3.436, 2.331, -14.744], [-8.409, -2.292, -13.188], [-6.979, 3.269, -13.039], [-6.004, -5.734, -12.954], [-4.903, -0.099, -12.924], [-4.487, -9.806, -12.826], [-1.845, -3.313, -12.748], [-3.886, -4.549, -12.785], [-2.941, 0.683, -11.967], [-5.217, 2.231, -11.967], [-6.512, -1.506, -11.99], [-9.156, -0.493, -11.924], [-7.709, -4.253, -12.028], [-10.326, -3.099, -11.897], [-9.854, -5.849, -11.796], [-0.967, -1.148, -11.769], [-5.522, -7.847, -11.66], [-5.464, -3.497, -11.385], [-3.722, -6.43, -11.338], [-7.65, -6.812, -11.325], [-3.621, -1.967, -11.289], [-7.901, 1.712, -11.036], [-7.418, -0.381, -10.062], [-2.28, -3.448, -9.847], [-5.746, -9.473, -9.705], [-5.695, 1.378, -9.742], [-7.755, 5.369, -9.681], [-3.811, -0.103, -9.683], [-9.689, -4.14, -9.726], [-7.753, -5.48, -9.383], [-3.713, -5.317, -9.328], [-5.774, -4.265, -9.254], [-7.7, -1.327, -7.842], [-5.781, 2.652, -7.733], [-5.752, -8.141, -7.73], [-9.585, -2.75, -7.775], [-7.662, 4.072, -7.721], [-3.824, -1.315, -7.652], [-1.908, -2.653, -7.666], [-5.763, -2.648, -7.614], [-3.78, -6.834, -7.592], [-7.725, -6.89, -7.553], [-5.771, -4.073, -5.747], [-5.792, 1.345, -5.777], [-1.915, -4.075, -5.788], [-5.745, -9.515, -5.794], [-9.595, -4.073, -5.799], [-3.845, 0.037, -5.749], [-7.691, -5.433, -5.73], [0.027, -0.001, -5.793], [-3.836, -5.425, -5.73], [-7.707, -0.019, -5.83], [-3.846, -1.36, -3.846], [-7.693, -6.8, -3.846], [-7.693, 4.08, -3.846], [-3.846, -6.8, -3.846], [-7.693, -1.36, -3.846], [-5.77, -8.159, -3.846], [-5.77, -2.72, -3.846], [-9.616, -2.72, -3.846], [-1.923, -2.72, -3.846], [-5.77, 2.72, -3.846], [-5.77, -9.519, -1.923], [-5.77, -4.08, -1.923], [-9.616, -4.08, -1.923], [-1.923, -4.08, -1.923], [-5.77, 1.36, -1.923], [-3.846, -5.44, -1.923], [-3.846, 0.0, -1.923], [-7.693, 0.0, -1.923], [0.0, 0.0, -1.923], [-7.693, -5.44, -1.923], [-3.846, -6.8, 0.0], [-3.846, -1.36, 0.0], [-7.693, -1.36, 0.0], [-7.693, 4.08, 0.0], [-7.693, -6.8, 0.0], [-1.923, -2.72, 0.0], [-5.77, -8.159, 0.0], [-5.77, 2.72, 0.0], [-9.616, -2.72, 0.0], [-5.77, -2.72, 0.0], [-1.923, -4.08, 1.923], [-5.77, -9.519, 1.923], [-5.77, 1.36, 1.923], [-9.616, -4.08, 1.923], [-5.77, -4.08, 1.923], [0.0, 0.0, 1.923], [-3.846, -5.44, 1.923], [-7.693, -5.44, 1.923], [-7.693, 0.0, 1.923], [-3.846, 0.0, 1.923], [-7.693, 4.08, 3.846], [-3.846, -6.8, 3.846], [-7.693, -6.8, 3.846], [-7.693, -1.36, 3.846], [-3.846, -1.36, 3.846], [-9.616, -2.72, 3.846], [-1.923, -2.72, 3.846], [-5.77, -2.72, 3.846], [-5.77, 2.72, 3.846], [-5.77, -8.159, 3.846], [-9.624, -4.066, 5.763], [-1.926, -4.07, 5.808], [-5.778, -4.084, 5.765], [-5.754, 1.359, 5.785], [-5.757, -9.515, 5.762], [-7.688, 0.019, 5.794], [0.001, -0.004, 5.757], [-3.831, 0.007, 5.753], [-7.703, -5.438, 5.764], [-3.85, -5.429, 5.795], [-7.67, 4.034, 7.644], [-7.691, -6.813, 7.674], [-9.621, -2.647, 7.647], [-5.756, -8.15, 7.68], [-3.851, -1.356, 7.657], [-5.763, -2.698, 7.656], [-5.766, 2.681, 7.743], [-7.68, -1.304, 7.75], [-3.869, -6.751, 7.759], [-1.934, -2.732, 7.775], [-1.887, 1.271, 9.512], [-7.65, -5.34, 9.506], [-9.601, -4.022, 9.518], [-7.624, 5.394, 9.533], [-3.852, -0.019, 9.565], [-5.827, -3.835, 9.701], [-5.695, 1.479, 9.796], [-3.929, -5.464, 9.789], [-7.124, -0.465, 9.925], [-2.152, -3.894, 9.874], [-7.902, 1.539, 11.241], [-9.049, -2.623, 11.361], [-7.531, -6.576, 11.502], [-6.531, -2.203, 11.464], [-7.574, 4.065, 11.479], [-5.42, -8.796, 11.677], [-3.972, -1.16, 11.602], [-3.959, -3.52, 11.61], [-2.299, -5.909, 11.814], [-5.391, 2.736, 11.871], [-5.175, -6.355, 11.81], [-10.962, -4.326, 12.396], [-8.009, -4.403, 12.523], [-1.834, -0.434, 12.569], [-5.494, 0.023, 13.018], [-1.888, -2.831, 12.754], [-7.82, -0.494, 12.87], [-3.505, -7.524, 13.087], [-3.57, 1.524, 12.947], [-9.523, -6.132, 13.203], [-5.722, -4.178, 13.149], [-6.439, -6.866, 14.991], [-6.457, 2.176, 14.994], [-4.453, -1.574, 15.046], [-2.601, -5.098, 14.958], [-8.382, -3.262, 15.095], [-0.61, 0.395, 15.082], [-1.625, -2.425, 15.049], [-7.414, -0.551, 15.138], [-3.551, -7.764, 15.314], [-3.547, 1.253, 15.193], [-9.335, -6.033, 15.439], [-5.477, -4.184, 15.381], [-7.407, -5.087, 17.12], [-5.517, -8.707, 17.06], [-7.502, 3.966, 17.065], [-5.482, 0.328, 17.038], [-3.481, -3.3, 17.079], [-9.28, -1.428, 17.081], [-4.51, -6.0, 17.132], [-10.299, -4.145, 17.153], [-4.457, 3.008, 17.12], [-2.583, -0.585, 17.037], [-8.361, 1.259, 17.05], [-6.479, -2.322, 17.111], [-5.463, -4.193, 19.077], [-3.574, -7.81, 19.093], [-9.34, -6.016, 19.07], [-3.55, 1.232, 19.092], [-1.631, -2.354, 19.069], [-7.402, -0.542, 19.132], [-6.44, -6.901, 19.108], [-0.699, 0.354, 19.094], [-6.457, 2.162, 19.066], [-4.485, -1.479, 19.057], [-2.585, -5.078, 19.093], [-8.355, -3.272, 19.12], [-7.404, -5.11, 21.144], [-5.493, -8.688, 21.118], [-7.431, 3.976, 21.093], [-5.443, 0.354, 21.053], [-3.488, -3.246, 21.158], [-9.408, -1.477, 21.091], [-4.481, -6.018, 21.092], [-10.285, -4.189, 21.066], [-4.52, 3.07, 21.057], [-2.586, -0.566, 21.11], [-8.448, 1.337, 21.082], [-6.362, -2.421, 21.04]]}}], "notes_on_the_results": {"notes": ["in its cell the two crystals have mixed, so the interface isn't abrupt: the barrier there is that of the mixed layer found, and not of the contact's own crystal and face, and the interface energy includes the heat of that reaction, as far as this thin cell and short search let it go", "the search could add or remove atoms at the chemical potentials given, as if from a reservoir, and the interface energy includes what that gained; had the two crystals been their only source, with pure elements left over, the same cells would give 0.06 J/m², or less if those elements reacted in turn", "the bulk lattices, and any relaxation that isn't's, with its printed forces, are from older builds, which hold a lanthanide's 4f shell in the core by other PAW files: pslibrary's, with an added f projector"]}, "run_times": ["structure search with the learned potential PET-MAD, 4 runs (88 to 212 atoms): 473 to 822 s each on 16 vCPUs (AMD EPYC).", "r²SCAN relaxation in our DFT code (212 atoms): 420 s on 16 vCPUs (Intel Xeon).", "r²SCAN single point of a contact's cell in our DFT code (212 atoms): 116 s on 32 vCPUs (AMD EPYC).", "r²SCAN single point of the bulk semiconductor in our DFT code (2 atoms): 5 s on 16 vCPUs (AMD EPYC).", "r²SCAN single points of the bulk references in our DFT code, 2 runs (1 to 2 atoms): 3 to 4 s each on 16 vCPUs (AMD EPYC).", "r²SCAN single points of the bulk references in our DFT code, 2 runs (2 to 4 atoms): 4 to 6 s each on 8 vCPUs (AMD EPYC)."]}